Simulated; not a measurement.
{"formula": "Li2Fe2Cl7", "space_group": "C2/m", "property": "relaxed structure and formation energy", "method": {"name": "r²SCAN+U+rVV10 (U = 2.5 eV on Fe)", "program": "dft", "known_error": "On oxides and halides with a U in our tests, it missed measured formation enthalpies by 0.03 eV per atom and volumes by 2% on average. Its competing phases and elements may have used any of our builds. Put on one zero, their energies agreed within 0.13 meV per atom in nine of ten, but about one magnetic run in fifty ended in another state."}, "notes": ["A learned potential took the relaxation's first steps, and DFT finished it. No distortion of lower symmetry was looked for, except any that an order of spins or orbitals brings, so the crystal may be unstable against one.", "The hull is built from a list of measured and predicted phases of these elements, in the same method. Most of those were relaxed by a learned potential and then loosely by DFT, which in a few left the potential's cell as it was.", "The energies of the metals with a U, and of O₂, F₂ and Cl₂, each have a shift that is fitted to measured formation enthalpies.", "A label such as Cl1 counts that element's sites, in the structure's order.", "The formation energy is relative to bcc Li, Fe's fitted energy and Cl₂'s fitted energy.", "Our list of phases has no other structure of this formula, so none was compared.", "Its gap is called direct or indirect in the zone of the magnetic cell, which is twice as large as the crystal's primitive cell and folds its bands.", "In our tests on five chlorides and bromides, the gap in r²SCAN with a U was up to 1.5 eV too narrow.", "r²SCAN+U+rVV10 can choose the wrong magnetic order, or give one to a crystal that really has none."], "structure": {"cell": {"a": 6.352, "b": 11.213, "c": 9.445, "beta": 106.05}, "sites": [["Li", "4g", 0, 0.1757, 0], ["Fe", "4i", 0.0871, 0, 0.7549], ["Cl", "2c", 0, 0, 0.5], ["Cl", "4i", 0.2147, 0, 0.1655], ["Cl", "8j", 0.2526, 0.1732, 0.8336]], "relaxed_in": "r²SCAN+U+rVV10 (U = 2.5 eV on Fe)", "before_relaxation": {"source": "a calculated one from the Alexandria database", "space_group": "C2/m", "cell": {"a": 6.844, "b": 11.235, "c": 9.57, "beta": 107.6}, "sites": [["Li", "4g", 0, 0.172, 0], ["Fe", "4i", 0.0822, 0, 0.7489], ["Cl", "2c", 0, 0, 0.5], ["Cl", "4i", 0.1969, 0, 0.1736], ["Cl", "8j", 0.2384, 0.1706, 0.8377]]}}, "values": {"formation_energy_eV_per_atom": -1.331, "energy_above_hull_meV_per_atom": 139, "band_gap_eV": 0.82, "gap_is_direct": true, "least_direct_gap_eV": 0.82, "density_g_per_cm3": 1.92, "volume_Å3_per_atom": 29.39, "magnetic_order": "antiferromagnetic", "kind_of_order_is_decided_in_this_method": true, "net_moment_μB_per_formula_unit": 0.0, "dimensions_of_bonding": 3, "is_polar": false, "nearest_neighbours_Å": {"Fe–Cl": 2.24, "Li–Cl": 2.54}, "neighbours": {"Li": "6 Cl (4 at 2.54 and 2 at 2.65 Å) [LiCl₆ octahedron, angles 84 to 96°]", "Fe": "4 Cl (3 at 2.24 and 1 at 2.32 Å) [FeCl₄ tetrahedron, angles 105 to 121°]", "Cl1": "2 Fe at 2.32 Å (180° apart)", "Cl2": "1 Fe at 2.24 Å and 2 Li at 2.65 Å", "Cl3": "1 Fe at 2.24 Å and 2 Li at 2.54 Å"}, "shortest_distances_of_other_pairs_Å": {"Li–Fe": 3.2, "Li–Li": 3.59}, "lowest_mixture_of_other_formulas": [{"formula": "Li2FeCl4", "space_group": "Imma", "share_of_atoms": 0.636, "formation_energy_eV_per_atom": -1.707, "structure_is_from": "the Materials Project"}, {"formula": "FeCl3", "space_group": "R-3", "share_of_atoms": 0.364, "formation_energy_eV_per_atom": -1.054, "structure_is_from": "the Materials Project"}], "energy_above_that_mixture_meV_per_atom": 139}, "notes_on_the_results": {"notes": ["Through its 6 Cl, Li shares edges with 3 Li and 2 Fe, and corners with 2 Fe. Through its 4 Cl, Fe shares edges with 2 Li, and corners with 2 Li and 1 Fe (Fe–Cl–Fe 180°).", "Occupations of the d shells' natural orbitals, out of 1 for each spin, with U = 2.5 eV on Fe: Fe, majority 1.00 × 4, 0.99 and minority 0.64, 0.18, 0.15, 0.08, 0.07."]}, "run_times": {"relaxation_and_ground_state": ["The learned potential PET-OMat, first guess at the structure, which DFT may not use (11 atoms): 10 s on 4 vCPUs (Intel Xeon).", "r²SCAN+U+rVV10 single point, 2 runs (11 atoms, 30 k-points, spin-polarised): 59 to 88 s each on 4 vCPUs (Intel Xeon).", "r²SCAN+U+rVV10 single point, 8 runs (spin-polarised, light settings): from 24 s (11 atoms, 75 k-points) to 99 s (22 atoms, 40 k-points) on 16 vCPUs, summing to 7.0 min.", "r²SCAN+U+rVV10 search for the lowest filling of the orbitals (11 atoms, 12 k-points, spin-polarised, light settings): 5.5 min on 4 vCPUs (Intel Xeon).", "r²SCAN+U+rVV10 single point, 2 runs (11 atoms): 19 s (75 k-points, light settings) and 29 s (30 k-points, spin-polarised) on 4 vCPUs (Intel Xeon).", "r²SCAN+U+rVV10 single point, 20 runs (spin-polarised): from 8 s (11 atoms, 75 k-points, light settings) to 42 s (22 atoms, 60 k-points) on 16 vCPUs (Intel Xeon), summing to 5.5 min.", "r²SCAN+U+rVV10 relaxation, 4 runs (spin-polarised): from 12 s (11 atoms, 75 k-points, 2 steps) to 44 s (11 atoms, 63 k-points, 6 steps) on 16 vCPUs, summing to 1.9 min.", "r²SCAN+U+rVV10 single point with band energies, 2 runs (22 atoms, 60 k-points, spin-polarised): 25 s (bands at 5 k-points) and 40 s (bands at 86 k-points) on 16 vCPUs (Intel Xeon).", "Together these used 4.7 vCPU-hours."]}}